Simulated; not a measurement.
{"formula": "AgInS2", "space_group": "I-42d", "property": "band gap under pressure", "method": {"name": "r²SCAN, from cells of slightly less and more volume with the shape and atoms relaxed, at 0 K", "program": "dft", "known_error": "In our tests of r²SCAN on nine mostly stiff crystals without moments, the gap's dE/d ln V was on average 1.0 eV from the measured one and its dE/dP 7 meV per GPa, though a soft crystal's error per GPa can be many times that."}, "notes": ["The remaining notes are on the crystal's structure and ground state.", "r²SCAN puts Cu's and Ag's filled d levels too high, so such a compound's gap is typically 0.6 to 1.1 eV too narrow, and can close."], "values": {"gap_slope_with_pressure_meV_per_GPa": 18.5, "gap_slope_with_log_volume_eV": -1.09, "least_direct_gap_slope_with_log_volume_eV": -1.09, "hydrostatic_bulk_modulus_GPa": 59.0}, "measured": ["Measured: bulk modulus 54.1 GPa (chalcopyrite)."], "structure": {"cell": {"a": 5.898, "c": 11.327}, "sites": [["Ag", "4a", 0, 0, 0], ["In", "4b", 0, 0, 0.5], ["S", "8d", 0.2619, 0.25, 0.125]], "relaxed_in": "r²SCAN", "starting_structure": "a measured one from the Crystallography Open Database"}, "ground_state": {"method": "r²SCAN", "program": "dft", "energy_above_hull_meV_per_atom": 0, "band_gap_eV": 0.82, "magnetic_order": "none"}, "notes_on_the_results": {"notes": ["With 2% less and more volume (steps of 0.02 in ln V), and the shape and atoms relaxed, the pressure changes by +1.24 and −1.12 GPa, which is a bulk modulus of 59.0 GPa. Each 1% of volume changes a by 0.33% and c by 0.35%.", "The r²SCAN gap changes by +22 meV when squeezed and by −21 meV when stretched, so dE/d ln V is −1.09 eV and dE/dP is 18.5 meV per GPa.", "The gap stays direct, so the least direct gap has nearly the same slope."]}, "run_times": {"this_property": ["r²SCAN relaxation in a fixed cell, 5 runs (8 atoms, 200 k-points): from 17 s (1 step) to 32 s (2 steps) on 4 vCPUs (Intel Xeon), summing to 2.2 min.", "r²SCAN single point with band energies, 3 runs (8 atoms, 147 k-points, bands at 37 k-points): 13 to 15 s each on 4 vCPUs (AMD EPYC), summing to 41 s.", "Together these used 12 vCPU-minutes."]}}